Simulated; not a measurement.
{"formula": "CaLa2RhO6", "space_group": "P2_1/c", "property": "dielectric response", "method": {"name": "PBEsol+U (U = 3.5 eV on Rh) perturbation theory, at 0 K, in its magnetic order", "program": "dft", "known_error": "In our tests of PBEsol on magnetic insulators, nearly all with a U, the electronic permittivity was typically 17% above the measured one (17 crystals, whose mean errors ran from 5 to 40%), and the static one typically 15% off, mostly too high, and at worst by about 43% (19, many measured at room temperature), but no tested crystal had a moment on a 4d or 5d metal."}, "notes": ["The indices and the reflectance, at normal incidence, hold well below the gap and above the vibrations, and the polarisability is by Clausius and Mossotti's relation. A single permittivity is a mean over directions, and the single index and the reflectance follow from the mean electronic permittivity. The principal indices are listed lowest first, and the birefringence is their spread.", "Tensors have x along a and y in the plane of a and b, and a Born tensor is that of the atom at its site's listed position, with a row for each direction of the field. An element's sites are numbered in the structure's order.", "The listed frequencies are harmonic, at Γ and transverse, with each degenerate set given once. Stability away from Γ wasn't calculated.", "The remaining notes are on the crystal's structure and ground state.", "r²SCAN can choose the wrong magnetic order, or give one to a crystal that really has none."], "caution": "Some of these results are doubtful; see the notes after them.", "structure": {"cell": {"a": 5.667, "b": 5.949, "c": 9.815, "beta": 124.4}, "sites": [["Ca", "2a", 0, 0, 0], ["La", "4e", 0.2678, 0.0577, 0.7502], ["Rh", "2d", 0.5, 0, 0.5], ["O", "4e", 0.1616, 0.0413, 0.2697], ["O", "4e", 0.2683, 0.6859, 0.0514], ["O", "4e", 0.3805, 0.214, 0.0638]], "relaxed_in": "r²SCAN", "starting_structure": "a calculated one from the Alexandria database"}, "values": {"static_permittivity": 22.4, "electronic_permittivity": 6.33, "ionic_permittivity": 16.1, "refractive_index": 2.52, "principal_refractive_indices": [2.483, 2.497, 2.57], "birefringence": 0.087, "reflectance_below_the_gap": 0.186, "electronic_polarisability_Å3_per_formula_unit": 20.5, "static_permittivity_tensor": [[23.4, 0, 2.0], [0, 19.5, 0], [2.0, 0, 24.2]], "electronic_permittivity_tensor": [[6.35, 0, -0.17], [0, 6.16, 0], [-0.17, 0, 6.49]], "born_charges_e": [{"site": "Ca", "mean": 2.89, "tensor": [[2.81, -0.45, 0.47], [0.02, 2.96, -0.01], [-0.16, 0.34, 2.91]]}, {"site": "La", "mean": 4.25, "tensor": [[4.43, -0.54, -0.33], [-0.09, 4.34, 0.04], [0.14, 0.65, 3.99]]}, {"site": "Rh", "mean": 3.47, "tensor": [[3.68, 0.75, 0.45], [0.5, 2.89, -0.81], [0.09, -0.33, 3.83]]}, {"site": "O1", "mean": -2.57, "tensor": [[-2.62, -0.46, -0.65], [-0.48, -1.94, 0.5], [-0.66, 0.3, -3.15]]}, {"site": "O2", "mean": -2.49, "tensor": [[-2.95, 0.59, 0.2], [0.61, -2.32, -0.1], [0.27, -0.11, -2.2]]}, {"site": "O3", "mean": -2.38, "tensor": [[-2.11, -0.2, 0.33], [-0.23, -3.01, 0.63], [0.28, 0.59, -2.01]]}], "infrared_active_frequencies_cm-1": [72, 110, 122, 126, 140, 147, 153, 159, 173, 236, 245, 255, 272, 277, 278, 285, 298, 304, 307, 336, 353, 365, 371, 379, 382, 431, 449, 500, 501, 521, 536, 540, 561], "permittivity_that_each_adds": [0.05, 0.37, 0.2, 2.63, 0.02, 1.66, 2.93, 1.1, 0.92, 0.16, 0.08, 0.17, 0.79, 0.06, 0.75, 0.47, 0.04, 0.04, 0.01, 0.03, 0.14, 0.17, 0.28, 0.81, 0.28, 0.05, 0.01, 0.18, 0.45, 0.63, 0.2, 0.37, 0.0], "other_optical_frequencies_cm-1": [89, 96, 114, 118, 122, 153, 182, 196, 221, 236, 256, 267, 323, 341, 351, 381, 387, 449, 536, 559, 560, 596, 627, 641], "highest_polar_longitudinal_frequency_cm-1": 638}, "ground_state": {"method": "r²SCAN", "program": "dft", "energy_above_hull_meV_per_atom": 2, "magnetic_order": "ferromagnetic"}, "notes_on_the_results": {"notes": ["In r²SCAN the gap is under 0.3 eV, so the crystal was relaxed again in PBEsol+U, with a U of 3.5 eV on Rh. These results are for that crystal, and the structure that is given is the one from which it began. The new cell is 1.9% smaller, and its gap on the k-mesh is 0.66 eV.", "The k-mesh may be coarse for the vibrations. It wasn't refined further, since a small error in their forces would change the static permittivity by under 4%.", "The least direct gap is only 0.66 eV in PBEsol+U, whose gaps are usually too narrow, so the electronic permittivity and the figures that grow with it may be too large. In our tests r²SCAN's ε∞ was 7% above measurement in GaAs, but 29% in Cu₂O, whose band edge has d states.", "Of the 16.1 that the ions add to the mean permittivity, 2.93 comes from the vibration at 153 cm⁻¹ (kinetic energy 42% La, 28% Rh and 24% O), 2.63 from that at 126 cm⁻¹ (37% O, 28% La and 25% Rh) and 1.66 from that at 147 cm⁻¹ (38% Rh, 25% La, 20% O and 17% Ca). The lowest vibration that adds 0.1 or more is at 110 cm⁻¹ (82% La), and adds 0.37. The polar vibrations' mean frequency, weighted by what each adds and taken over inverse squares, is 172 cm⁻¹.", "The lowest optical vibration's kinetic energy is 79% La and 11% O, and the highest one's 100% O.", "With so narrow a gap the electronic permittivity can be far off.", "The structure's symmetry forbids piezoelectricity.", "The remaining notes are on the crystal's structure and ground state.", "Without a U, the gap in r²SCAN of a compound with moments on an open d shell can be several times too narrow.", "The ground state leaves out spin–orbit coupling, which is strong on Rh, and can change or remove the moments, and with them the order and any gap."]}, "run_times": {"this_property": ["PBEsol+U single point, 4 runs (20 atoms, spin-polarised): from 11 s (24 k-points, light settings) to 30 s (36 k-points) on 4 vCPUs (AMD EPYC), summing to 68 s.", "PBEsol+U single point, 2 runs (20 atoms, spin-polarised): 34 s (150 k-points) and 47 s (192 k-points) on 16 vCPUs (Intel Xeon).", "PBEsol+U search for the lowest filling of the orbitals, 2 runs (20 atoms, 12 k-points, spin-polarised, light settings): 10 s to 2.0 min each on 4 vCPUs (AMD EPYC).", "PBEsol+U relaxation (20 atoms, 72 k-points, spin-polarised, 8 steps): 33 s on 16 vCPUs (Intel Xeon).", "PBEsol+U single point with band energies, 3 runs (20 atoms, 150 k-points, spin-polarised): from 20 s (bands at 21 k-points) to 37 s (bands at 20 k-points) on 16 vCPUs (Intel Xeon), summing to 93 s.", "PBEsol+U DFPT Γ-point phonons, permittivity and Born charges with their ground state (20 atoms, 150 k-points, further k-points of its own for the field's response, spin-polarised): 6.0 min on 16 vCPUs (Intel Xeon).", "Together these used 2.7 vCPU-hours."]}}